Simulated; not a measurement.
{"formula": "LaAlH6", "space_group": "R-3m", "property": "lattice thermal conductivity", "of": {"temperature_K": 300}, "method": {"name": "harmonic phonons by finite displacements in r²SCAN", "program": "Our DFT code for the forces and phonopy 4.13 for the interpolation, with our own scripts for the force constants and sums", "known_error": "In our tests of r²SCAN, 11 of 136 crystals with a measured structure had an imaginary mode, and in 7 crystals whose lowest mode was at 20i to 73i cm⁻¹, VASP's lay within 9 cm⁻¹ of it."}, "notes": ["The remaining notes are on the crystal's structure and ground state.", "The gap in r²SCAN is typically 20 to 30% too narrow, by our tests."], "caution": "Some of these results are doubtful; see the notes after them.", "structure": {"cell": {"a": 6.522, "c": 6.298}, "sites": [["La", "3a", 0, 0, 0], ["Al", "3b", 0, 0, 0.5], ["H", "18h", 0.1175, 0.8825, 0.6741]], "relaxed_in": "r²SCAN", "starting_structure": "a calculated one from the Materials Project"}, "values": {"conductivity_W_per_m_K": null}, "ground_state": {"method": "r²SCAN", "program": "our DFT code", "energy_above_hull_meV_per_atom": 0, "magnetic_order": "none"}, "notes_on_the_results": {"notes": ["No conductivity was calculated, since the Boltzmann equation needs every phonon to be real.", "There are imaginary modes at 1 of the 13 wavevectors that were calculated. The lowest calculated mode is 143i cm⁻¹ at Γ. It has 100% of its kinetic energy on H, and moves the atoms mostly perpendicular to c. H moves furthest. So the crystal would distort at 0 K, unless zero-point motion prevents it. Heat can make such a structure stable, which harmonic phonons can't show."]}, "run_times": {"this_property": ["Our DFT code, r²SCAN single point, 9 runs (8 atoms, 256 k-points): 6 to 12 s each on 4 vCPUs (AMD EPYC), summing to 93 s.", "Our DFT code, r²SCAN single point, 82 runs: from 7 s (16 atoms, 128 k-points) to 20 s (32 atoms, 64 k-points) on 16 vCPUs, summing to 16 min.", "Our DFT code, r²SCAN DFPT permittivity and Born charges with their ground state (8 atoms, 128 k-points, further k-points of its own for the field's response): 8 s on 4 vCPUs (AMD EPYC).", "phonopy, phonon spectrum and thermal properties from given force constants (8 atoms): 4 s on 4 vCPUs (AMD EPYC).", "phonopy, phonon density of states from given force constants (8 atoms): 3 s on 4 vCPUs (AMD EPYC).", "Together these used 4.4 vCPU-hours."]}}